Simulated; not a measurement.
{"material": "amorphous SiO₂/largely crystalline HfO₂ with an oxide layer of 50% Li and 50% Ta", "family": "dipole layers between amorphous silica and largely crystalline hafnia", "design": {"dopant": "Li", "codopant": "Ta", "share": 50}, "added_cations_1e14_per_cm2": {"Li": 3.63, "Ta": 3.63}, "method": "Learned potentials made this structure. NEP89 quenched the two films, and PET-MAD relaxed them, and then, with every mass set to 25 u, melted the middle of the stack at 5000 K, held it at 3200 K for 4.5 ps, cooled it to 1400 K in 9 ps and then to 100 K, and relaxed it. r²SCAN at 500 eV (PAW, Γ point, dipole correction) then relaxed it for up to 12 steps, towards 0.12 eV/Å. Atoms tagged 0 stayed where the potentials put them, and those tagged 2 moved as one body. The undoped stacks' and crystalline oxides' values were calculated beforehand in the DFT code, with the same PAW files. A threshold shift is the vacuum step of a blank, which is the same stack with a layer of HfO₂, less this stack's.", "check_against_measurements": "This method missed its check: for six elements, differences between mean shifts were 0.32 V off, where 0.25 was allowed and predicting no change gives 0.44. That supports a large change's direction, and not its size. The other quantities are unchecked. No measured shift was compared for Li.", "limits": "There is no silicon channel, gate metal or fixed charge, and the layer was put at the interface by hand. The potentials have no explicit long-range electrostatics. PET-MAD's energies favour large dipoles more than r²SCAN's do, so it probably exaggerates differences between layers. The slab's free faces can set its gap. The melt's height is fixed by an assumed volume for each oxide, which the added thickness mostly repeats.", "note": "This is one small glass. Its step scatters from glass to glass by 0.6 to 1.2 V, depending on the layer, so only the mean of many is a prediction. A state's shares are as the DFT code divides it among the atoms, and another division would give other shares.", "zero_of_the_shifts": "The blank only adds HfO₂ to HfO₂, which should shift nothing, yet its vacuum step lies 0.26 ± 0.05 V from that of the stack with no layer, for an unknown cause. So the zero of these shifts is unsure by about that much, and those from the blank were mostly more negative than the measured ones.", "threshold_shift_of_all_cells_V": {"mean": -0.584, "standard_error": 0.069, "cells": 128, "mean_from_the_stack_with_no_layer": -0.319}, "r2SCAN": {"vacuum_step_hafnia_less_silica_eV": -0.188, "slab_gap_eV": 3.718, "highest_filled_state_shares": {"O": 0.94, "Si": 0.0, "Hf": 0.04, "Ta": 0.0, "Li": 0.01}, "lowest_empty_state_shares": {"O": 0.37, "Si": 0.01, "Hf": 0.05, "Ta": 0.57, "Li": 0.0}, "threshold_shift_V": -1.489, "largest_force_left_eV_per_angstrom": 0.034, "dopants": {"Li": {"effective_coordination_number": 2.89, "oxygen_bond_angstrom": 1.935, "share_of_its_oxygens_on_Si": 0.46, "share_of_its_oxygens_on_Hf": 0.54}, "Ta": {"effective_coordination_number": 4.87, "oxygen_bond_angstrom": 1.926, "share_of_its_oxygens_on_Si": 0.29, "share_of_its_oxygens_on_Hf": 0.71}}, "Si_O_Si_bridges": 42, "oxygens_on_one_Si": 12, "O_O_bonds": 0}, "structure_from_the_learned_potentials": {"cell_angstrom": [10.5, 10.5, 29.0], "elements": "O O O O Si O O Si Si Si O O Si O O O O Si Si O O O O O Si Si O Si O O O O O Si Si Si O Si Si Si Si O O O O O O Si O O O O O O O O O O Si Si Si O O Si O O Si O O O Si O O O Hf O O Hf O O O Hf O O Hf O Hf Hf O O O O Hf Hf Hf O O O Hf Hf O O O O O O O Hf Hf Hf Hf O O Hf Hf O O O O Hf O O Hf Hf O Hf O Hf O O O Hf O O O O O O Hf O O O O O Ta Li Ta O Ta O O O O O O Li O O Li O Li Ta O O", "tags": "01001011111001110110111010011010100000000111001001101010000100000110111021211212122221222112111221122222221111111222111112112112121212122222121111111111111111111111", "positions_angstrom": [[6.782, 2.084, 7.718], [6.039, 8.315, 9.417], [2.41, 1.189, 8.515], [6.141, 0.869, 5.478], [2.972, 5.936, 11.578], [6.708, 7.78, 6.747], [2.041, 8.859, 15.606], [1.042, 2.334, 11.521], [0.329, 4.894, 10.012], [5.905, 0.223, 18.908], [10.222, 8.346, 14.705], [4.824, 8.987, 5.599], [7.979, 6.825, 7.165], [5.047, 2.207, 12.269], [4.08, 6.248, 10.365], [9.529, 5.118, 10.94], [10.348, 5.186, 8.4], [2.572, 0.362, 9.93], [7.471, 7.799, 9.766], [9.706, 1.882, 8.12], [1.358, 0.874, 10.858], [6.614, 0.091, 11.844], [0.752, 3.331, 10.266], [5.014, 4.557, 7.915], [5.374, 0.992, 11.285], [10.426, 5.354, 6.785], [1.465, 5.712, 6.333], [8.432, 5.917, 11.817], [2.276, 9.307, 9.486], [2.702, 5.34, 8.61], [8.372, 2.678, 14.826], [10.083, 3.88, 6.228], [10.346, 2.381, 12.63], [9.359, 0.531, 8.955], [7.016, 2.098, 6.105], [4.957, 0.007, 6.206], [5.346, 5.989, 5.656], [6.513, 0.741, 8.575], [1.21, 9.049, 8.238], [5.143, 7.518, 6.266], [9.977, 2.309, 6.574], [7.378, 6.448, 10.715], [1.52, 5.71, 10.85], [9.161, 7.121, 12.654], [9.336, 6.486, 6.289], [7.905, 10.429, 8.594], [3.991, 0.28, 10.749], [2.366, 6.455, 7.483], [0.948, 1.643, 6.239], [4.38, 8.079, 15.06], [6.079, 1.5, 9.911], [7.331, 5.355, 7.354], [4.057, 3.157, 14.372], [8.602, 1.874, 5.765], [4.295, 3.607, 10.087], [1.222, 7.476, 8.029], [6.362, 3.542, 5.705], [3.753, 7.246, 7.129], [2.174, 0.802, 6.919], [8.93, 8.296, 13.721], [5.979, 4.816, 6.635], [10.334, 9.829, 8.514], [5.356, 10.391, 7.804], [4.13, 4.898, 9.231], [1.809, 9.721, 6.891], [6.053, 10.274, 15.679], [3.839, 3.202, 12.76], [3.577, 0.885, 6.099], [9.085, 0.741, 10.599], [7.607, 7.979, 14.674], [8.186, 10.166, 11.524], [8.545, 7.534, 8.484], [7.703, 5.589, 21.695], [0.993, 3.294, 15.031], [2.451, 6.708, 21.992], [2.361, 7.117, 19.808], [0.744, 7.079, 17.768], [9.453, 1.457, 21.993], [9.324, 1.824, 19.756], [7.7, 8.115, 21.503], [2.642, 4.436, 19.767], [4.201, 4.125, 23.092], [4.193, 2.868, 21.509], [5.951, 8.081, 23.455], [2.45, 1.46, 21.993], [5.555, 8.349, 17.377], [5.953, 6.707, 21.987], [4.2, 9.374, 23.09], [2.454, 5.274, 23.522], [0.495, 0.393, 14.251], [5.724, 3.935, 18.974], [0.698, 8.115, 21.506], [7.713, 8.344, 19.465], [4.002, 9.755, 16.526], [3.819, 2.952, 19.37], [5.954, 5.273, 23.515], [0.699, 2.866, 21.511], [4.81, 0.686, 17.853], [7.809, 4.638, 14.903], [5.952, 1.457, 21.992], [9.452, 2.83, 23.464], [2.449, 8.082, 23.461], [5.951, 0.021, 23.518], [2.452, 0.023, 23.519], [4.201, 0.342, 21.7], [7.701, 2.865, 21.508], [3.207, 3.617, 17.447], [2.258, 5.518, 18.122], [7.603, 3.012, 19.326], [4.263, 7.925, 19.312], [0.641, 8.366, 19.299], [2.395, 2.59, 12.372], [3.131, 9.062, 18.182], [0.701, 9.37, 23.09], [7.702, 9.37, 23.089], [9.452, 0.02, 23.52], [7.83, 2.022, 17.641], [0.564, 9.846, 17.78], [6.147, 6.878, 19.802], [9.595, 5.843, 17.782], [9.491, 7.025, 19.743], [7.702, 0.34, 21.701], [2.779, 2.746, 15.757], [6.158, 5.65, 18.016], [9.45, 8.078, 23.458], [9.27, 0.598, 18.153], [9.391, 9.528, 19.559], [7.703, 4.123, 23.088], [6.093, 1.537, 19.857], [9.45, 5.272, 23.517], [2.89, 0.83, 15.95], [0.702, 4.122, 23.095], [2.521, 1.629, 19.888], [5.95, 2.833, 23.46], [7.328, 10.116, 18.237], [0.702, 0.339, 21.7], [0.703, 5.587, 21.702], [2.45, 2.832, 23.465], [9.453, 6.706, 21.988], [4.193, 8.117, 21.506], [8.849, 9.738, 16.356], [4.2, 5.591, 21.701], [6.351, 5.043, 16.13], [0.468, 4.501, 18.185], [0.323, 9.823, 15.829], [0.948, 3.289, 19.73], [2.785, 7.333, 14.712], [2.731, 7.054, 12.779], [10.186, 2.106, 14.541], [9.256, 5.439, 15.861], [4.216, 6.222, 18.149], [8.325, 8.816, 10.695], [2.516, 5.932, 15.845], [3.696, 4.778, 12.45], [7.73, 5.026, 12.969], [5.907, 3.225, 9.259], [7.848, 7.335, 17.643], [8.764, 9.775, 13.004], [7.058, 1.528, 15.964], [5.708, 9.416, 19.844], [4.346, 8.121, 9.789], [7.091, 8.874, 16.289], [8.063, 4.829, 18.649], [10.278, 1.278, 16.406]]}, "structure_after_r2SCAN": {"cell_angstrom": [10.5, 10.5, 29.0], "elements": "O O O O Si O O Si Si Si O O Si O O O O Si Si O O O O O Si Si O Si O O O O O Si Si Si O Si Si Si Si O O O O O O Si O O O O O O O O O O Si Si Si O O Si O O Si O O O Si O O O Hf O O Hf O O O Hf O O Hf O Hf Hf O O O O Hf Hf Hf O O O Hf Hf O O O O O O O Hf Hf Hf Hf O O Hf Hf O O O O Hf O O Hf Hf O Hf O Hf O O O Hf O O O O O O Hf O O O O O Ta Li Ta O Ta O O O O O O Li O O Li O Li Ta O O", "tags": "01001011111001110110111010011010100000000111001001101010000100000110111021211212122221222112111221122222221111111222111112112112121212122222121111111111111111111111", "positions_angstrom": [[6.782, 2.084, 7.718], [6.036, 8.322, 9.394], [2.41, 1.189, 8.515], [6.141, 0.869, 5.478], [3.002, 6.003, 11.509], [6.708, 7.78, 6.747], [2.277, 8.932, 15.433], [1.129, 2.369, 11.439], [0.381, 4.894, 9.978], [6.187, 0.286, 18.676], [10.494, 8.36, 14.481], [4.824, 8.987, 5.599], [7.979, 6.825, 7.165], [5.119, 2.242, 12.211], [4.122, 6.259, 10.293], [9.565, 5.056, 10.882], [10.348, 5.186, 8.4], [2.597, 0.351, 9.923], [7.47, 7.817, 9.747], [9.706, 1.882, 8.12], [1.386, 0.872, 10.84], [6.65, 0.095, 11.85], [0.878, 3.35, 10.166], [5.014, 4.557, 7.915], [5.409, 0.984, 11.282], [10.426, 5.354, 6.785], [1.465, 5.712, 6.333], [8.504, 5.925, 11.726], [2.293, 9.301, 9.474], [2.702, 5.34, 8.61], [8.536, 2.736, 14.706], [10.083, 3.88, 6.228], [10.421, 2.475, 12.504], [9.359, 0.531, 8.955], [7.016, 2.098, 6.105], [4.957, 0.007, 6.206], [5.346, 5.989, 5.656], [6.513, 0.741, 8.575], [1.21, 9.049, 8.238], [5.143, 7.518, 6.266], [9.977, 2.309, 6.574], [7.418, 6.45, 10.655], [1.537, 5.756, 10.817], [9.311, 7.123, 12.493], [9.336, 6.486, 6.289], [7.905, 10.429, 8.594], [4.022, 0.27, 10.741], [2.366, 6.455, 7.483], [0.948, 1.643, 6.239], [4.586, 8.132, 14.874], [6.09, 1.5, 9.905], [7.331, 5.355, 7.354], [4.176, 3.247, 14.252], [8.602, 1.874, 5.765], [4.303, 3.61, 10.091], [1.222, 7.476, 8.029], [6.362, 3.542, 5.705], [3.753, 7.246, 7.129], [2.174, 0.802, 6.919], [9.138, 8.284, 13.591], [5.979, 4.816, 6.635], [10.334, 9.829, 8.514], [5.356, 10.391, 7.804], [4.13, 4.898, 9.231], [1.809, 9.721, 6.891], [6.286, 10.305, 15.437], [3.917, 3.273, 12.65], [3.577, 0.885, 6.099], [9.098, 0.762, 10.583], [7.84, 7.932, 14.543], [8.223, 10.181, 11.509], [8.545, 7.534, 8.484], [8.001, 5.654, 21.462], [1.165, 3.4, 14.846], [2.749, 6.773, 21.759], [2.639, 7.18, 19.579], [1.012, 7.145, 17.545], [9.751, 1.521, 21.76], [9.628, 1.9, 19.524], [7.999, 8.18, 21.27], [2.905, 4.498, 19.565], [4.499, 4.189, 22.859], [4.491, 2.932, 21.276], [6.249, 8.145, 23.222], [2.749, 1.524, 21.76], [5.791, 8.427, 17.19], [6.251, 6.771, 21.754], [4.498, 9.438, 22.856], [2.752, 5.339, 23.288], [0.667, 0.481, 14.053], [6.01, 3.996, 18.795], [0.996, 8.179, 21.272], [8.006, 8.408, 19.248], [4.231, 9.827, 16.323], [4.102, 3.03, 19.161], [6.252, 5.337, 23.282], [0.997, 2.93, 21.277], [5.1, 0.751, 17.614], [7.983, 4.687, 14.776], [6.25, 1.522, 21.758], [9.75, 2.894, 23.23], [2.747, 8.146, 23.228], [6.249, 0.086, 23.285], [2.75, 0.088, 23.286], [4.499, 0.407, 21.466], [7.999, 2.929, 21.274], [3.483, 3.689, 17.258], [2.532, 5.594, 17.932], [7.891, 3.075, 19.114], [4.543, 8.009, 19.091], [0.932, 8.432, 19.068], [2.496, 2.621, 12.262], [3.376, 9.155, 17.997], [0.999, 9.435, 22.857], [8.0, 9.434, 22.855], [9.75, 0.084, 23.287], [8.085, 2.069, 17.44], [0.814, 9.902, 17.544], [6.432, 6.957, 19.584], [9.873, 5.903, 17.56], [9.778, 7.093, 19.506], [8.0, 0.405, 21.468], [2.918, 2.811, 15.629], [6.427, 5.704, 17.845], [9.749, 8.143, 23.225], [9.541, 0.664, 17.948], [9.672, 9.597, 19.341], [8.001, 4.188, 22.855], [6.392, 1.591, 19.624], [9.748, 5.337, 23.284], [3.111, 0.894, 15.751], [1.0, 4.186, 22.861], [2.816, 1.689, 19.647], [6.248, 2.897, 23.226], [7.599, 10.157, 17.992], [1.0, 0.403, 21.467], [1.002, 5.652, 21.468], [2.748, 2.896, 23.232], [9.752, 6.77, 21.755], [4.491, 8.182, 21.272], [9.098, 9.796, 16.099], [4.499, 5.656, 21.467], [6.527, 5.086, 15.968], [0.745, 4.554, 17.932], [0.554, 9.878, 15.601], [1.238, 3.306, 19.478], [2.982, 7.391, 14.551], [2.843, 7.202, 12.607], [10.354, 2.195, 14.419], [9.47, 5.496, 15.651], [4.493, 6.292, 17.956], [8.314, 8.84, 10.667], [2.755, 5.988, 15.685], [3.717, 4.856, 12.397], [7.777, 5.056, 12.863], [5.95, 3.245, 9.295], [8.104, 7.398, 17.43], [8.884, 9.78, 12.936], [7.208, 1.573, 15.8], [5.995, 9.494, 19.626], [4.358, 8.156, 9.835], [7.325, 8.929, 16.103], [8.349, 4.889, 18.44], [10.549, 1.354, 16.236]]}, "run_times": ["melt and quench of 2 cells with the learned potential PET-MAD, 64 runs (164 atoms): 1,994 to 6,087 s each on 4 vCPUs (AMD EPYC, Intel Xeon).", "r²SCAN relaxation, 128 runs (164 atoms): 133 to 857 s each on 16 vCPUs (AMD EPYC, Intel Xeon).", "HSE06 single point, 4 runs (164 atoms): 592 to 781 s each on 16 vCPUs (AMD EPYC, Intel Xeon)."]}